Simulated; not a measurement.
{"formula": "ZrF4", "space_group": "Ccce", "property": "orbital make-up of the electronic states", "method": {"name": "r²SCAN+rVV10, with Löwdin's projections of the states", "program": "our DFT code", "known_error": "In our tests on 61 crystals, our DFT code and VASP agreed within 0.05 eV on a centre and 1 point on a share nine times in ten, but another choice of orbitals often changes a share by 10 to 60% of itself, and typically moves a centre by 0.1 eV, or by 0.3 for an early metal's d and 0.7 for a metal's p."}, "notes": ["Our DFT code projects the states on free atoms' orbitals, made orthogonal by Löwdin's method, and our own script averages over energy, so counts and shares are approximate.", "A shell's centre is the mean energy of the middle 80% of its filled states, over all its element's atoms, and its marks are the means around their 10% and 90% points. Its count includes its share of the bonds, so a formally empty shell has one too.", "What a shell has below the lowest energy that is counted, as in the 2s bands of N, O and F, is left out, so its count can be short.", "Energies are from the valence-band top, and states are counted down to −12 eV. A shell may have gaps between its marks, so its centre is a mean and needn't be a level. Weight in a distant band can pull a mark far out, and the centre too.", "The shares of the highest filled and the lowest empty state are means over any states that are degenerate with them. Those within 0.3 eV can differ, since a flatter band nearby can outweigh that state.", "The rest of the states lies in shells that aren't named, such as most elements' outer s, or in no orbital, as between the atoms. Most metals' empty p shells aren't projected on, so their neighbours' counts and shares take in part of that weight.", "The remaining notes are on the crystal's structure and ground state.", "The gap of a halide in r²SCAN+rVV10 is typically 25 to 35% too narrow, by our tests."], "caution": "The crystal's structure or ground state is in some doubt; see the notes after the results.", "values": {"filled_shells": {"Zr 4d": {"electrons_per_atom": 1.4, "centre_eV": -3.0, "lower_mark_eV": -3.8, "upper_mark_eV": -1.3}, "F 2p": {"electrons_per_atom": 5.5, "centre_eV": -1.63, "lower_mark_eV": -3.4, "upper_mark_eV": -0.2}}, "shares_within_0.3_eV_of_the_valence_band_top_percent": {"F 2p": 98, "Zr 4d": 1, "the rest": 1}, "shares_within_0.3_eV_of_the_conduction_band_bottom_percent": {"Zr 4d": 92, "F 2p": 7, "the rest": 1}, "shares_of_the_highest_filled_state_percent": {"F 2p": 98, "Zr 4d": 1, "the rest": 1}, "shares_of_the_lowest_empty_state_percent": {"Zr 4d": 98, "F 2p": 2}}, "structure": {"origin_choice": 2, "cell": {"a": 4.972, "b": 9.733, "c": 4.953}, "sites": [["Zr", "4a", 0, 0.25, 0.25], ["F", "16i", 0.1815, 0.1382, 0.5659]], "relaxed_in": "r²SCAN+rVV10", "starting_structure": "a calculated one from the Open Quantum Materials Database"}, "ground_state": {"method": "r²SCAN+rVV10", "program": "our DFT code", "energy_above_hull_meV_per_atom": 78, "magnetic_order": "none"}, "notes_on_the_results": {"notes": ["The remaining notes are on the crystal's structure and ground state.", "The crystal's relaxation moved far from the starting structure.", "The crystal's relaxation began in space group P2/c with 10 atoms in the primitive cell, and ended within 0.03 Å of the higher symmetry of space group Ccce.", "The crystal lies 78 meV per atom above another structure of this formula, a measured one (COD 2019609) in space group P2_1/c."]}, "run_times": {"this_property": ["Our DFT code, r²SCAN+rVV10 single point with density of states (10 atoms, 150 k-points, 1,716-point k-mesh for the density of states): 29 s on 16 vCPUs (Intel Xeon)."]}}